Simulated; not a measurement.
{"formula": "Li3MnO4", "space_group": "Pmn2_1", "property": "piezoelectric response", "method": {"name": "r²SCAN+U (U = 1.7 eV on Mn), from the Berry phases and stresses of strained cells, the Born charges and the vibrations at Γ, at 0 K, with those charges from Berry phases, and with the electronic permittivity in HSE06, in its magnetic order", "program": "dft", "known_error": "In our tests of r²SCAN on three crystals like wurtzite, d₃₃ was 2 to 20% from the measured one, and a soft crystal's coefficients, or those whose electrons' and atoms' parts largely cancel, can be much further off; none of those tests was on a magnet."}, "notes": ["Perturbation theory here doesn't take r²SCAN with spin, so the electronic permittivity, on which k² and g rest in part, is HSE06's. In our tests HSE06's electronic permittivity was 5% below the measured one in MnO, and 7 to 25% below PBEsol+U's in four oxides.", "The coefficients are the independent ones of one domain, in Voigt's notation, with x along a and y in the plane of a and b. e is for a held strain, and d for a free crystal. Both change sign in the inverted crystal.", "The remaining notes are on the crystal's structure and ground state.", "In our tests on oxides, the gap in r²SCAN with a U missed measured ones by 0.5 eV on average, and was about as often too wide as too narrow.", "r²SCAN+U can choose the wrong magnetic order, or give one to a crystal that really has none."], "caution": "The crystal's structure or ground state is in some doubt; see the notes after the results.", "structure": {"cell": {"a": 6.254, "b": 5.373, "c": 4.915}, "sites": [["Li", "2a", 0, 0.162, 0], ["Li", "4b", 0.2476, 0.3296, 0.4992], ["Mn", "2a", 0, 0.8282, 0.4915], ["O", "2a", 0, 0.1277, 0.5982], ["O", "2a", 0, 0.8239, 0.1471], ["O", "4b", 0.223, 0.6795, 0.6006]], "relaxed_in": "r²SCAN+U (U = 1.7 eV on Mn)", "starting_structure": "a calculated one from the Materials Cloud three-dimensional crystals database, as copied in the data set Massive Atomic Diversity"}, "values": {"largest_longitudinal_e_C_per_m2": 0.8, "largest_longitudinal_d_pC_per_N": 12.1, "largest_shear_d_pC_per_N": 14.9, "size_of_hydrostatic_d_pC_per_N": 1.3, "largest_longitudinal_g_mV_m_per_N": 151, "largest_thickness_coupling_k2_percent": 8.3, "largest_shear_thickness_coupling_k2_percent": 10.9, "largest_clamped_film_e31f_C_per_m2": 0.75, "largest_harvesting_figure_GPa": 7.9, "e_C_per_m2": {"e15": 0.21, "e24": 0.2, "e31": 0.4, "e32": 0.36, "e33": -0.8}, "d_pC_per_N": {"d15": 5.1, "d24": 5.9, "d31": 5.9, "d32": 4.8, "d33": -12.1}, "elastic_constants_GPa": {"C11": 120, "C12": 54.4, "C13": 46.9, "C22": 120, "C23": 44.7, "C33": 107, "C44": 34.5, "C55": 40.2, "C66": 34.4}}, "ground_state": {"method": "r²SCAN+U", "program": "dft", "energy_above_hull_meV_per_atom": 60, "magnetic_order": "ferromagnetic", "kind_of_order_is_decided_in_this_method": false}, "notes_on_the_results": {"notes": ["The longitudinal e is largest in size along c, at −0.80 C/m². Of that, +0.53 comes from the electrons with the atoms held, and −1.33 from the atoms' shifts, to which the vibration at 769 cm⁻¹ (75% O and 24% Mn, by kinetic energy) gives −0.72.", "A plate's most nearly longitudinal thickness vibration has a coupling k² of up to 8.3%, with the plate's normal along c. Along it, the static permittivity with the cell held is 7.4, and the stiffness against stretching is 107 GPa. A shear thickness vibration's k² is up to 10.9%, with the normal along (x, y, z) = (0.55, 0.00, 0.84). Its motion is along (x, y, z) = (0.81, 0.00, −0.58), with an e of 0.52 C/m² in size and a stiffness at zero field of 34.0 GPa. The static permittivity along that normal is 7.2.", "In a film that its substrate holds in the plane, the transverse coefficient e₃₁,f, which is the charge on its faces for a stretch in the plane, is up to 0.75 C/m² in size, with the film's normal along c. With that normal, e₃₁,f is +0.75 C/m² for a stretch along (x, y, z) = (1.00, 0.00, 0.00), against +0.69 for one across that. Of the +0.75, −0.50 comes from the electrons with the atoms held, and +1.25 from the atoms' shifts. The harvesting figure e₃₁,f²/ε is up to 7.9 GPa, with the normal along c, where the film's relative permittivity is 8.1.", "In size, the largest longitudinal d is 12.1 pC/N, along c. The largest voltage coefficient g of a plate with electrodes on its faces, which is d over the free crystal's permittivity, both along its normal, is 151 mV m/N, along c. The largest shear coefficient of any cut is 14.9 pC/N in size, with the field along (x, y, z) = (0.54, 0.00, 0.84), and the shear in a plane that contains the field. The hydrostatic coefficient, which is the polarisation that an equal pressure on all sides gives, is 1.3 pC/N in size. For a field along the polar axis, in whichever sense gives the larger result, the least of the three principal strain coefficients is −5.9 pC/N.", "For comparison, the crystal was relaxed again and calculated wholly in PBEsol, with a U of 3.9 eV on Mn. Its volume there is 0.3% larger. Its gap on the k-mesh is then 1.76 eV. That gives a largest longitudinal e of 0.84 C/m² and d of 14.5 pC/N. That relaxation, and any run in PBEsol with phonons or Berry phases, count in this record's times, but not in its values.", "The remaining notes are on the crystal's structure and ground state.", "The magnetic order is undecided, since the lowest states are too close to rank with confidence.", "The gap depends on the order: in r²SCAN+U and on the same k-points, another state, with opposed spins and no net moment, has a gap that is 0.32 eV wider."]}, "run_times": {"this_property": ["r²SCAN+U finite-difference Γ-point phonons with their ground state (16 atoms, 96 k-points, spin-polarised): 5.0 min on 16 vCPUs (Intel Xeon).", "r²SCAN+U single point with Berry-phase polarisation, 8 runs (16 atoms, spin-polarised): from 22 s to 43 s (both of those: 100 k-points) on 4 vCPUs (Intel Xeon), summing to 4.3 min.", "r²SCAN+U single point with Berry-phase polarisation, 28 runs (16 atoms, 180 k-points, spin-polarised): 13 to 50 s each on 16 vCPUs, summing to 12 min.", "HSE06 single point (16 atoms, 36 k-points, spin-polarised): 3.2 min on 16 vCPUs (Intel Xeon).", "HSE06 DFPT permittivity and Born charges with their ground state (16 atoms, 36 k-points, further k-points of its own for the field's response, spin-polarised): 4.9 min on 16 vCPUs (Intel Xeon).", "PBEsol+U single point, 5 runs (16 atoms, spin-polarised): from 6 s (36 k-points, light settings) to 19 s (240 k-points) on 4 vCPUs (Intel Xeon), summing to 49 s.", "PBEsol+U search for the lowest filling of the orbitals, 2 runs (16 atoms, 3×3×3 k-mesh, spin-polarised, light settings): 6 s each on 4 vCPUs (Intel Xeon).", "PBEsol+U relaxation (16 atoms, 72 k-points, spin-polarised, 5 steps): 9 s on 16 vCPUs (AMD EPYC).", "PBEsol+U single point with band energies (16 atoms, 240 k-points, bands at 92 k-points, spin-polarised): 20 s on 16 vCPUs (AMD EPYC).", "PBEsol+U single point with band energies, 2 runs (16 atoms, 240 k-points, spin-polarised): 19 s (bands at 7 k-points) and 20 s (bands at 11 k-points) on 4 vCPUs (Intel Xeon).", "PBEsol+U DFPT Γ-point phonons, permittivity and Born charges with their ground state (16 atoms, 96 k-points, further k-points of its own for the field's response, spin-polarised): 70 s on 16 vCPUs (Intel Xeon).", "PBEsol+U single point with Berry-phase polarisation (16 atoms, 252 k-points, spin-polarised): 35 s on 4 vCPUs (Intel Xeon).", "PBEsol+U single point with Berry-phase polarisation, 6 runs (16 atoms, 252 k-points, spin-polarised): 12 to 37 s each on 16 vCPUs, summing to 2.1 min.", "Together these used 8.3 vCPU-hours."]}}